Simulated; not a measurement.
{"formula": "HoCuGe", "space_group": "P6_3mc", "property": "plasma frequency and Fermi velocity", "method": {"name": "r²SCAN", "program": "Our DFT code and BoltzTraP2 26.3.1", "known_error": "In our tests on 28 metals, its plasma frequencies missed the measured ones by 13% in the median and were mostly too high, most of all in the magnets Fe and FeSn, at 1.7 and 2.6 times the measured."}, "notes": ["BoltzTraP2 interpolated the bands from 364 irreducible k-points. The sums over the Fermi surface are at 300 K, without spin–orbit coupling. The plasma frequency is Drude's, unscreened. All electrons are taken to have one mean free path λ, which isn't calculated. Correlations that make electrons heavier are left out.", "The remaining notes are on the crystal's structure and ground state.", "Ho is calculated as trivalent, with its 4f electrons held in the core, so their moment and levels are left out. Its PAW file is pslibrary's, regenerated with an added f projector that was set by agreement with VASP."], "structure": {"cell": {"a": 4.212, "c": 7.195}, "sites": [["Ho", "2a", 0, 0, 0], ["Cu", "2b", "1/3", "2/3", 0.2165], ["Ge", "2b", "1/3", "2/3", 0.774]], "relaxed_in": "r²SCAN", "starting_structure": "a calculated one from the Materials Project"}, "values": {"plasma_frequency_eV": 2.07, "rms_fermi_velocity_1e5_m_per_s": 4.78, "resistivity_times_mean_free_path_1e-16_ohm_m2": 60.4, "lowest_plasma_frequency_eV": 1.32, "highest_plasma_frequency_eV": 2.35, "resistivity_times_mean_free_path_along_best_axis_1e-16_ohm_m2": 48.0, "resistivity_times_mean_free_path_along_worst_axis_1e-16_ohm_m2": 125}, "ground_state": {"method": "r²SCAN", "program": "our DFT code", "energy_above_hull_meV_per_atom": 0, "magnetic_order_without_4f_moments": "none"}, "notes_on_the_results": {"notes": ["The plasma frequency is 2.35 eV in the ab plane and 1.32 along c, with a root mean square of 2.07. On their own k-mesh, these sums have 0.13 states per eV and atom at the Fermi level.", "The resistivity times λ is 48.0 × 10⁻¹⁶ Ω m² in the ab plane and 125 along c, with a harmonic mean of 60.4."]}, "run_times": {"this_property": ["Our DFT code, r²SCAN single point with band energies, 2 runs (6 atoms, 600 k-points): 18 s (bands at 64 k-points) and 22 s (bands at 150 k-points) on 4 vCPUs (AMD EPYC).", "Our DFT code, r²SCAN single point with band energies, 3 runs (6 atoms, 600 k-points): from 10 s (bands at 364 k-points) to 18 s (bands at 320 k-points) on 16 vCPUs (AMD EPYC), summing to 41 s.", "BoltzTraP2, band interpolation and Boltzmann transport, 3 runs (6 atoms, 5 bands): from 5 s (64 irreducible k-points) to 8 s (364 irreducible k-points) on 4 vCPUs (AMD EPYC), summing to 18 s.", "Together these used 15 vCPU-minutes."]}}